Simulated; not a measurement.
{"formula": "Ba2NiNpS5", "space_group": "Cmc2_1", "property": "electric field gradients and quadrupole couplings", "method": {"name": "r²SCAN+rVV10", "program": "our DFT code", "known_error": "In our tests on 74 crystals, none a known magnet or with a U, 83 quadrupole couplings lay typically 10% from the measured ones, but small ones can be far off, and in four salts with nearly degenerate d orbitals Fe's Mössbauer splittings were mostly 1.6 to 3 times too large."}, "notes": ["The gradients are for atoms at rest. Vzz is the tensor's principal value of largest size. A coupling is the size of eQVzz/h, for the isotope's tabulated quadrupole moment Q (Stone, IAEA, INDC(NDS)-0833, 2021). A site's number counts its element's sites in the structure's order.", "Spin–orbit coupling is left out, which can move the gradients at and beside Np. In our tests it moved some heavy elements' by next to nothing, and Bi's in Bi₂Se₃ by over half.", "The gradient at Ni is less sure than the known error says. In our repeats of gradients over 0.3 × 10²¹ V/m² that passed our other checks, our DFT code's and VASP's sizes differed by over a quarter at 17 of 48 sites of Ni and 12 of 44 of Ir, against 4% of all others.", "The gradients are those of the magnetic state, whose order, uneven filling of the orbitals or slight distortion can give a site a gradient or an asymmetry that the structure's symmetry forbids. Where it makes a site's atoms differ, the largest is given. An NQR line leaves out the hyperfine field of that order, which would split it.", "The remaining notes are on the crystal's structure and ground state.", "A partly filled 5f shell has several states in r²SCAN, and a calculation can end in one that is up to 0.1 eV per atom above the lowest, with another gap and another ranking of the magnetic orders.", "The ground state's moments on neptunium are the spins alone, without the orbital moments that spin–orbit coupling brings. The real moments on neptunium, and their order, may be quite different, or they may vanish.", "r²SCAN puts the filled 5f levels of neptunium too high and the empty ones too low, so the real gap may be much wider than r²SCAN's.", "r²SCAN+rVV10 can choose the wrong magnetic order, or give one to a crystal that really has none."], "caution": "Some of these results are doubtful; see the notes after them.", "structure": {"cell": {"a": 4.16, "b": 17.379, "c": 12.726}, "sites": [["Ba", "4a", 0, 0.1222, 0], ["Ba", "4a", 0, 0.1155, 0.3584], ["Ni", "4a", 0, 0.4436, 0.0978], ["Np", "4a", 0, 0.1933, 0.6884], ["S", "4a", 0, 0.039, 0.6705], ["S", "4a", 0, 0.3148, 0.0457], ["S", "4a", 0, 0.3025, 0.3279], ["S", "4a", 0, 0.3433, 0.6798], ["S", "4a", 0, 0.5004, 0.9394]], "relaxed_in": "r²SCAN+rVV10", "starting_structure": "a calculated one from the Alexandria database"}, "values": {"sites": {"Ba1": {"Vzz_1e21_V_per_m2": 6.48, "asymmetry": 0.36, "isotope": "137Ba", "quadrupole_coupling_size_MHz": 37.0, "highest_NQR_line_MHz": 18.9}, "Ba2": {"Vzz_1e21_V_per_m2": 8.32, "asymmetry": 0.79, "isotope": "137Ba", "quadrupole_coupling_size_MHz": 47.5, "highest_NQR_line_MHz": 26.1}, "Ni": {"Vzz_1e21_V_per_m2": 6.31, "asymmetry": 0.18, "isotope": "61Ni", "quadrupole_coupling_size_MHz": 24.7, "highest_NQR_line_MHz": 12.4}, "Np": {"Vzz_1e21_V_per_m2": null}, "S1": {"Vzz_1e21_V_per_m2": -4.21, "asymmetry": 0.47, "Vzz_axis": "at 86° to its shortest bond (to Ni)", "isotope": "33S", "quadrupole_coupling_size_MHz": 7.06, "highest_NQR_line_MHz": 3.66}, "S2": {"Vzz_1e21_V_per_m2": 4.97, "asymmetry": 0.28, "Vzz_axis": "towards a neighbouring Ni", "isotope": "33S", "quadrupole_coupling_size_MHz": 8.33, "highest_NQR_line_MHz": 4.22}, "S3": {"Vzz_1e21_V_per_m2": 1.3, "asymmetry": 0.95, "Vzz_axis": "along a", "isotope": "33S", "quadrupole_coupling_size_MHz": 2.18, "highest_NQR_line_MHz": 1.25}, "S4": {"Vzz_1e21_V_per_m2": -0.48, "asymmetry": 0.83, "Vzz_axis": "at 81° to its shortest bond (to Np)", "isotope": "33S", "quadrupole_coupling_size_MHz": 0.811, "highest_NQR_line_MHz": 0.45}, "S5": {"Vzz_1e21_V_per_m2": 8.47, "asymmetry": 0.44, "Vzz_axis": "towards a neighbouring Ni", "isotope": "33S", "quadrupole_coupling_size_MHz": 14.2, "highest_NQR_line_MHz": 7.33}}}, "ground_state": {"method": "r²SCAN+rVV10", "program": "our DFT code", "energy_above_hull_meV_per_atom": 27, "magnetic_order": "antiferromagnetic"}, "notes_on_the_results": {"notes": ["In 10²¹ V/m², Vzz comes out as +18.8 (asymmetry 0.37) at Np. That isn't given as a value, since the f shell may be partly filled, and this calculation can't be relied on for which of its orbitals are filled.", "By Löwdin's projections, S1's p orbital along the axis of Vzz holds 1.58 electrons, and the two across it 1.57 each on average; S2's p orbital along the axis of Vzz holds 1.52 electrons, and the two across it 1.57 each on average; S5's p orbital along the axis of Vzz holds 1.50 electrons, and the two across it 1.64 each on average. These counts move charge from anions to cations, so they compare only between sites with like neighbours, and to about 0.03 electron. In our tests an imbalance of under 0.2 electron followed the gradient poorly.", "Where the asymmetry is near 1, Vzz's sign and axis say little.", "The remaining notes are on the crystal's structure and ground state.", "The ground state's band edges weren't searched for again with spin–orbit coupling, so its gap with that may be too wide."]}, "run_times": {"this_property": ["Our DFT code, r²SCAN+rVV10 single point with electric field gradients (36 atoms, 72 k-points, spin-polarised): 19 min on 32 vCPUs (Intel Xeon).", "Our DFT code, r²SCAN+rVV10 single point (36 atoms, 72 k-points, spin-polarised): 21 min on 32 vCPUs (Intel Xeon).", "Together these used 22 vCPU-hours."]}}